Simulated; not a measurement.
{"formula": "CdGeAsP", "space_group": "I2_12_12_1", "property": "second-order optical susceptibility", "method": {"name": "r²SCAN perturbation theory to third order, for the electrons at low frequency with the ions held", "program": "The DFT code, with our own scripts for the figures over directions", "known_error": "The error of these figures isn't known, since our tests against measurement counted no such run."}, "notes": ["The response has local fields but no excitons, and keeps r²SCAN's own gap, which is about 0.7 eV on its k-mesh, though a mesh can miss the band edges."], "caution": "Some of these results are doubtful; see the notes after them.", "values": {"powder_d_pm_per_V": null, "largest_d_with_pump_and_harmonic_polarised_alike_pm_per_V": null}, "structure": {"cell": {"a": 5.821, "b": 5.907, "c": 11.077}, "sites": [["Cd", "4c", 0, 0.25, 0.1162], ["Ge", "4c", 0, 0.25, 0.622], ["As", "4a", 0.2748, 0, 0.25], ["P", "4b", 0.25, 0.5369, 0]], "relaxed_in": "r²SCAN", "starting_structure": "a calculated one from the Materials Project"}, "ground_state": {"method": "r²SCAN", "program": "dft", "energy_above_hull_meV_per_atom": 6, "magnetic_order": "none"}, "notes_on_the_results": {"notes": ["This run failed a check, so its figures are only in these notes, as calculated, and aren't given as values. In r²SCAN the least direct gap is only 0.67 eV, which is too small for us to rely on a response of third order.", "d = χ⁽²⁾/2 in pm/V, with x, y and z along a, b and c: d₁₄ = −207, and symmetry gives the rest.", "Kurtz and Perry's root mean square over orientations, as for a powder, is 175 pm/V. With the pump and its harmonic polarised alike, d reaches 239 pm/V, at θ = 55° from z and φ = 45° from x.", "The electrons' refractive index at low frequency is 3.499 for light polarised along a, 3.494 along b and 3.565 along c. Miller's ratio, the powder's d over the cube of the mean susceptibility of 11.4, is 0.118 pm/V. The run bounds its own numerical error at 0.91 pm/V in an entry of d.", "The remaining notes are on the crystal's structure and ground state.", "At its size, the gap in r²SCAN is typically 20 to 40% too narrow, by our tests, and can be under half the real one."]}, "run_times": {"this_property": ["r²SCAN DFPT Raman tensors and χ⁽²⁾ with their ground state (8 atoms, 4×4×4 k-mesh, 7×7×7 k-mesh for the density and further k-points of its own for the field's response): 22 min on 16 vCPUs (AMD EPYC)."]}}